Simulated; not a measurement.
{"step": "CH3NCH2* → CH3NCH* + H*", "face": "NiAl(110)", "about": "Part of a network of reactions for the thermal atomic layer deposition of NiAl on itself. The slab was cut from the crystal at rev-vdW-DF2's lattice (a = 2.881 Å), and is 6.2 Å thick, with its lowest 50% of atoms held and Al and Ni outermost. In rev-vdW-DF2 it had the lowest surface energy of 8 endings of 5 low-index faces that aren't polar, each in its smallest cell, at chemical potentials midway between those of the film's equilibria with its two neighbouring solids. In rev-vdW-DF2's tests of this slab with Cl, CO and an adatom, a finer k-mesh than the energies' moved an energy of adsorption by up to 0.02 eV (1.2%), a wider cell (where the site was the same) by 0.01 eV (1.1%), and more held layers by 0.04 eV (2.9%), where the percentages are of those energies' mean size.", "method": "Plane-wave PAW DFT in our DFT code. rev-vdW-DF2 made the structures and vibrations, from starts that learned potentials proposed, and r²SCAN+rVV10, optB88-vdW and RPBE are single points on those structures. optB88-vdW is close kin to rev-vdW-DF2, so their agreement shows little, and RPBE has no dispersion, so it binds large fragments too weakly. A star marks what is adsorbed. Each fragment is alone in its cell on a clean face, where a film that grows is crowded and rough. Energies are electronic, with no zero-point energy unless they say so. The slab is Al32Ni32, with its lowest 32 atoms held, in a cell of 0.94 nm² by 22.5 Å, with a dipole correction. Its k-mesh is 2×2 shifted for structures and 3×3 for energies, which are extrapolated from a Gaussian smearing of 0.2 eV. Each energy had a search for lower electronic states. rev-vdW-DF2's also tested for a magnet, and the other methods have spin only where it found one. Wavenumbers are with the slab held still, so by the reduced mass the stretch of a bond to one of its atoms is too low, by up to about half where that atom is much the lighter. Reactants and products are each at their lowest found, and apart, from runs that aren't among those timed here. Free molecules and solids were relaxed in rev-vdW-DF2 too, in cells and meshes of their own, and each method has one cutoff for them and the slab. Atoms count as bonded within 1.22 times the sum of their covalent radii plus 0.1 Å, and hollows of different stacking aren't told apart.", "search": "The learned potential PET-MAD began 18 scans and 40 guesses with the bonds half made, and refined the lowest, which it also tried at 24 other places. Another learned potential climbed from 32 copies of the lowest tops. DFT tried 1 of the lowest paths, and a lower one may exist. Moves between sites and conformers are taken to be faster than the step. One calculator jumped between all these structures, which is the likely cause of any warning on its trajectory's energy.", "known_errors": ["Against 15 barriers of small molecules on Ru, Rh, Ir and NiAl, derived from measurements (three are those of functionals that match molecular beams, one of them RPBE), the mean absolute error was 0.41 eV (46% of the mean size) in rev-vdW-DF2, 0.50 (55%) in r²SCAN+rVV10, 0.35 (39%) in optB88-vdW and 0.16 (18%) in RPBE. On average rev-vdW-DF2 put the 7 from the gas 0.56 eV (77%) too low, the 5 splittings on the surface 0.29 eV (31%) too low and the 3 recombinations 0.28 eV (22%) too high. In rev-vdW-DF2, 29 differences between them of over 0.2 eV (0.87 on average) were 58% off, and 86% had the right sign. So rev-vdW-DF2 missed our pass mark (0.2 eV and 25%, with differences under 50% off and 85% right in sign). RPBE met it. Trends between faces are barely tested. No measured case had a halogen, a precursor or a large ligand, or was on Mo or a silicide.", "A random 162 steps were searched again on PET-MAD alone, about three times as hard and from another seed. In rev-vdW-DF2 its top was over 0.1 eV lower (about 14% of a typical barrier) in 24, and that much higher in 11. Only 10 of the lower ones were converged saddles that lead to the products, and those were at most 0.5 eV lower.", "As a test of the program alone, VASP made r²SCAN+rVV10 single points on the same structures for 1099 steps of smaller fragments without spin. Its barriers differed from our DFT code's by a mean 0.004 eV (0.6% of their mean size), and by at most 0.03."], "outcome": "The top is a saddle that was converged on DFT's forces, with a negative curvature along its mode. DFT relaxations from its two sides gave the structures before and after it. Those could stop at 0.05 eV/Å, so either may be a shelf and no true minimum.", "top_above_the_reactants_eV": {"rev-vdW-DF2": 0.41, "r²SCAN+rVV10": 0.25, "optB88-vdW": 0.54, "RPBE": 0.52, "range": "0.29 eV, 67% of their mean size (0.29 eV without RPBE)"}, "top_above_the_free_molecule_eV": {"rev-vdW-DF2": -0.74, "r²SCAN+rVV10": -1.05, "optB88-vdW": -0.64, "RPBE": 0.36, "range": "1.41 eV, 202% of their mean size (0.41 eV without RPBE)", "signs": "differ, but only by RPBE's"}, "reaction_energy_eV": {"rev-vdW-DF2": -0.13, "r²SCAN+rVV10": -0.36, "optB88-vdW": -0.01, "RPBE": -0.05, "range": "0.35 eV, 255% of their mean size (0.35 eV without RPBE)", "signs": "too near zero to tell"}, "rates": {"about": "By transition-state theory, at kT/h over the highest in free energy of the top and the two sides, with no tunnelling, diffusion or count of equivalent paths. Where two fragments meet, a constant is per site, and is to be multiplied by both coverages. The adsorbate's atoms vibrate harmonically on a rigid slab, with imaginary modes and those under 50 cm⁻¹ raised to that, which understates the entropy of what is loosely bound.", "°C": [200, 300, 400], "forward": {"rev-vdW-DF2_zero_point_change_to_the_top_eV": -0.14, "rev-vdW-DF2_prefactor_over_the_top_at_300_°C_per_s": "7.1e+12", "log10_rate_constant_per_s": {"rev-vdW-DF2": [9.9, 10.5, 10.9], "r²SCAN+rVV10": [11.6, 11.9, 12.1], "optB88-vdW": [8.6, 9.4, 9.9], "RPBE": [8.8, 9.5, 10.1], "range": [3.0, 2.5, 2.2], "range_without_RPBE": [3.0, 2.5, 2.2]}}, "backward": {"rev-vdW-DF2_zero_point_change_to_the_top_eV": 0.0, "rev-vdW-DF2_prefactor_over_the_top_at_300_°C_per_s": "6.2e+12", "log10_rate_constant_per_s": {"rev-vdW-DF2": [6.9, 8.0, 8.7], "r²SCAN+rVV10": [6.2, 7.4, 8.2], "optB88-vdW": [6.9, 8.0, 8.7], "RPBE": [6.7, 7.8, 8.5], "range": [0.7, 0.6, 0.5], "range_without_RPBE": [0.7, 0.6, 0.5]}}, "from_the_gas": {"about": "Of an ideal gas that is trapped at every collision, and then either leaves or takes this step, on 15 sites a nm².", "collisions_per_site_and_s_at_10_Pa": [12000.0, 11000.0, 10000.0], "log10_chance_per_collision": {"rev-vdW-DF2": [0.0, 0.0, 0.0], "r²SCAN+rVV10": [0.0, 0.0, 0.0], "optB88-vdW": [0.0, 0.0, -0.1], "RPBE": [-8.1, -7.5, -7.0], "range": [8.1, 7.5, 7.0], "range_without_RPBE": [0.0, 0.0, 0.1]}}}, "in_rev-vdW-DF2": {"apart": {"CH3NCH2*": "C to 1 Ni; N to 2 Al", "CH3NCH*": "C to 1 Al and 2 Ni; N to 1 Al and 1 Ni", "H*": "H to 1 Al and 2 Ni"}, "along_the_path": {"before": {"eV_against_the_top_on_the_structures_mesh": -0.4, "parting_C1–H3_Å": 1.11, "bonded": "C to 1 Al and 1 Ni; N to 1 Al and 1 Ni"}, "top": {"eV_against_the_top_on_the_structures_mesh": 0.0, "parting_C1–H3_Å": 1.61, "bonded": "C to 1 Al and 2 Ni; H to 1 Ni; N to 1 Al and 1 Ni"}, "after": {"eV_against_the_top_on_the_structures_mesh": -0.55, "parting_C1–H3_Å": 2.94, "bonded": "C to 1 Al and 2 Ni; H to 1 Al and 2 Ni; N to 1 Al and 1 Ni"}}, "at_the_top": {"bonds_to_the_slab_Å": {"C1–Ni(s)": [1.99, 2.23], "C1–Al(s)": [2.24], "H3–Ni(s)": [1.5], "N4–Al(s)": [1.93], "N4–Ni(s)": [2.02]}, "own_bonds_Å": {"C1–H2": 1.11, "C1–N4": 1.4, "N4–C5": 1.47, "C5–H6": 1.1, "C5–H7": 1.1, "C5–H8": 1.1}, "bader_charge_e": -1.16, "bader_charges_e": {"C1": -0.19, "H2": 0.04, "H3": -0.07, "N4": -1.31, "C5": 0.31, "H6": 0.02, "H7": 0.02, "H8": 0.02}, "work_function_eV": {"clean": 4.89, "with_it": 4.14}, "d_band_centre_of_the_bonded_atoms_when_clean_eV": -1.53, "largest_move_of_a_slab_atom_Å": 0.29, "wavenumbers_cm-1": "753i 134 175 210 268 271 357 403 578 593 858 955 1089 1099 1185 1259 1391 1426 1434 1834 2905 2914 2981 3004", "structure_Å": "C1 0.00 0.00 1.29; H2 0.52 -0.31 2.21; H3 -1.21 -1.05 1.45; N4 -0.56 1.28 1.40; C5 -0.50 1.93 2.71; H6 -0.84 2.98 2.61; H7 0.52 1.93 3.11; H8 -1.18 1.41 3.41; Al(s) 1.58 -0.86 -0.05; Ni(s) 0.84 1.59 -0.02; Ni(s) -0.99 -1.10 -0.03; Al(s) -1.87 1.57 0.01"}}, "notes": ["No barrier was sought between the gas and its adsorbed state."], "run_times": ["a search for a fragment's poses with the learned potential PET-MAD (72 atoms): 388 s on 16 vCPUs (AMD EPYC).", "a search for a step's saddles with the learned potential PET-MAD (72 atoms): 629 s on 16 vCPUs (AMD EPYC).", "rev-vdW-DF2 search for a saddle and its ends in our DFT code, with the learned potential PET-MAD choosing the steps (72 atoms): 292 s on 16 vCPUs (AMD EPYC).", "rev-vdW-DF2 relaxation of a slab in our DFT code (64 atoms): 23 s on 16 vCPUs (AMD EPYC).", "rev-vdW-DF2 single point on a slab in our DFT code, with a search for lower electronic states, 3 runs (64 to 72 atoms): 11 to 191 s each on 16 vCPUs (AMD EPYC).", "r²SCAN+rVV10 single point on a slab in our DFT code, with a search for lower electronic states, 2 runs (64 to 72 atoms): 71 to 87 s each on 16 vCPUs (AMD EPYC).", "optB88-vdW single point on a slab in our DFT code, with a search for lower electronic states, 2 runs (64 to 72 atoms): 18 to 38 s each on 16 vCPUs (AMD EPYC).", "RPBE single point on a slab in our DFT code, with a search for lower electronic states, 2 runs (64 to 72 atoms): 17 to 32 s each on 16 vCPUs (AMD EPYC).", "searches for saddles and their ends with a learned potential, and not DFT (72 atoms): 15 s on one shared H100.", "rev-vdW-DF2 force constants of an adsorbate by finite differences in our DFT code, 2 runs (72 atoms): 264 to 284 s each on 16 vCPUs (AMD EPYC)."]}